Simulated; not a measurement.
{"formula": "VPt6Sn", "space_group": "P4/mmm", "property": "magnetocrystalline anisotropy and orbital moments", "method": {"name": "r²SCAN with spin–orbit coupling, in the projected form, by second variation, summed by tetrahedra", "program": "dft", "known_error": "On 20 ferromagnetic metals in our tests, given their measured structures and orders, it had the measured easy direction for 16 and the anisotropy constant within a factor of two for 10, but another order can reverse its sign. r²SCAN has no unique form for spins that can tilt. On 60 random magnets with small cells, in the DFT code but with smearing, older PAW data and coarser k-meshes, the spin–orbit part in its multicollinear form, which we trust less, differed from the projected form's by a median of 21%, and had the other sign for 6. In the projected form, second variation came within 10% of self-consistent runs for 56 of the 58 of those that had both."}, "notes": ["With so heavy an element, second variation can be a third off a self-consistent result.", "The anisotropy is for 0 K, and includes the dipolar energy. We haven't tested the orbital moments against measurements.", "An element's sites are numbered as they come in the structure.", "The remaining notes are on the crystal's structure and ground state.", "r²SCAN can give a metal moments that are too large, or that the real one lacks, and can choose the wrong order."], "caution": "The crystal's structure or ground state is in some doubt; see the notes after the results.", "values": {"anisotropy_constant_MJ_per_m3": 1.13, "anisotropy_energy_meV_per_magnetic_atom": 0.88, "easy_axis": "c", "direction_is_clear_of_the_k_point_error": true, "orbital_moments_μB": {"spins along c": {"V": 0.045, "Pt1": 0.061, "Pt3": 0.009}, "spins along a": {"V": 0.059, "Pt1": 0.046, "Pt3": 0.014}}}, "structure": {"cell": {"a": 3.953, "c": 7.97}, "sites": [["V", "1a", 0, 0, 0], ["Pt", "1c", 0.5, 0.5, 0], ["Pt", "1d", 0.5, 0.5, 0.5], ["Pt", "4i", 0, 0.5, 0.238], ["Sn", "1b", 0, 0, 0.5]], "relaxed_in": "r²SCAN", "starting_structure": "a calculated one from the Alexandria database"}, "ground_state": {"method": "r²SCAN", "program": "dft", "energy_above_hull_meV_per_atom": 3, "magnetic_order": "antiferromagnetic", "kind_of_order_is_decided_in_this_method": false}, "notes_on_the_results": {"notes": ["In the calculated order, spins are parallel out to 7.91 Å, and opposed in all of the V–V pairs at 7.97 Å and in none at 8.84 Å. The real crystal's pattern can be another.", "Spin–orbit coupling is added to the collinear state by second variation. In r²SCAN the spin moments within atomic spheres are V ±1.46, Pt1 ±0.06 μB.", "The easy axis is c. Spins at right angles to it, along a, cost 0.88 meV per magnetic atom more, so K = 1.13 MJ/m³, to within about 0.07 from the k-points and how they are summed.", "In meV per magnetic atom, the energy along a less that along c is made of +0.93 from spin–orbit coupling in second variation with smearing, −0.04 from removing the smearing and −0.01 from the dipolar fields between the atoms (without a sample's shape). Half the change in each element's spin–orbit energy is V +0.03, Pt +1.06, Sn +0.03. That splits what two elements cause together equally between them, and would add up to the first part if second order were exact.", "Orbital moments are means over a site's atoms, projected on orthogonalised (Löwdin) atomic orbitals, in second variation, and positive where parallel to the atom's spin.", "The dipolar part is summed over the spin density of the run without spin–orbit coupling. It leaves out each atom's field on itself, taking an atom to be all the points that lie nearest to it.", "In its projected form, r²SCAN sees the spin density only along the direction that is being tested, so a tilt of the spins away from that direction has no exchange field.", "The finest k-mesh has 1,600 points. The directions' energies are summed on it by tetrahedra, which have no smearing but converge more slowly with the k-mesh. The density, the spin and orbital moments and the elements' shares have a Gaussian smearing of 0.1 eV. The PAW data and the cutoff, of 627 eV, are the defaults of the DFT code.", "The remaining notes are on the crystal's structure and ground state.", "The magnetic order is undecided, since the lowest states are too close to rank with confidence."]}, "run_times": {"this_property": ["r²SCAN single point (16 atoms, 200 k-points, spin-polarised): 29 s on 8 vCPUs (Intel Xeon).", "NumPy and SciPy, dipolar sum over the spin density: 6 s on 8 vCPUs (Intel Xeon).", "r²SCAN single point with force-theorem magnetic anisotropy, continued from the converged state (16 atoms, 200 k-points, 1,600-point k-mesh for the non-self-consistent bands, spin-polarised): 4.9 min on 8 vCPUs (Intel Xeon).", "Together these used 44 vCPU-minutes."]}}